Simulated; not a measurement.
{"formula": "BaLu2CuO5", "space_group": "Pnma", "property": "band gap", "method": {"name": "HSE06, without phonons or spin–orbit coupling", "program": "dft", "known_error": "In our tests on nine magnetic oxides of copper, HSE06's gap was always wider than the measured one, by 1.4 eV on average."}, "notes": ["Whether the gap is direct is judged in the zone of the magnetic cell, which is twice as large as the crystal's primitive cell and folds its bands.", "Excitations within a partly filled d shell can absorb light far below this gap.", "The remaining notes are on the crystal's structure and ground state.", "r²SCAN binds monovalent Cu in oxides too weakly against divalent Cu and the metal, by about 0.1 eV for each Cu atom in our test against measurement. So it makes Cu₂O unstable against CuO and Cu, though the real one is stable.", "r²SCAN can choose the wrong magnetic order, or give one to a crystal that really has none."], "structure": {"cell": {"a": 11.992, "b": 5.592, "c": 7.044}, "sites": [["Ba", "4c", 0.0958, 0.25, 0.0706], ["Lu", "4c", 0.212, 0.25, 0.6162], ["Lu", "4c", 0.4259, 0.25, 0.898], ["Cu", "4c", 0.3394, 0.25, 0.2843], ["O", "4c", 0.3984, 0.25, 0.5861], ["O", "8d", 0.0677, 0.5044, 0.6623], ["O", "8d", 0.2279, 0.0027, 0.3591]], "relaxed_in": "r²SCAN", "starting_structure": "a measured one from the Crystallography Open Database"}, "values": {"band_gap_eV": 3.71, "gap_type": "indirect, but nearly direct", "least_direct_gap_eV": 3.73, "sizes_of_the_largest_moments_within_atomic_spheres_μB": {"Cu": 0.71}}, "ground_state": {"method": "r²SCAN", "program": "dft", "energy_above_hull_meV_per_atom": 1, "band_gap_eV": 1.55, "magnetic_order": "antiferromagnetic"}, "run_times": {"this_property": ["HSE06 single point with band energies (72 atoms, 4 k-points, bands at 1 k-point, spin-polarised): 38 s on 32 vCPUs (AMD EPYC)."]}}